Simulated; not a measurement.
{"formula": "Ta2TeSe3", "space_group": "P-6m2", "property": "Bader charges", "method": {"name": "r²SCAN+rVV10, with Bader's analysis of the density", "program": "our DFT code", "known_error": "In our tests on over 100 crystals, our DFT code's and VASP's mean charges of an element differed by 0.01 e in the median, and by about 0.3 e at most, in perchlorates, where our DFT code's match a calculation with all the electrons."}, "notes": ["Sites are numbered by element in the order of the structure's list, and are given only where an element's atoms differ by 0.05 e or more.", "A Bader charge is not an oxidation state: in a salt it's usually smaller, and in an alloy it also counts how the atoms share the space.", "Our own script averages the atoms' charges, and gives any maximum of the density on a bond between two like atoms of a non-metal or metalloid to those atoms.", "Electrons between the atoms, as in an electride, count as an atom's unless the density has a maximum there.", "The values leave out spin–orbit coupling.", "The remaining notes are on the crystal's structure and ground state.", "The magnetic orders were compared without spin–orbit coupling, which is strong on Ta, and can change which is lowest.", "r²SCAN+rVV10 can give a metal moments that are too large, or that the real one lacks, and can choose the wrong order."], "caution": "The crystal's structure or ground state is in some doubt; see the notes after the results.", "structure": {"cell": {"a": 3.504, "c": 26.633}, "sites": [["Ta", "1a", 0, 0, 0], ["Ta", "1b", 0, 0, 0.5], ["Ta", "2h", "1/3", "2/3", 0.2429], ["Te", "2h", "1/3", "2/3", 0.4291], ["Se", "2g", 0, 0, 0.181], ["Se", "2g", 0, 0, 0.3049], ["Se", "2h", "1/3", "2/3", 0.062]], "relaxed_in": "r²SCAN+rVV10", "starting_structure": "a calculated one from the Alexandria database"}, "values": {"mean_charges_e": {"Ta": 1.55, "Te": -0.58, "Se": -0.84}, "charges_of_unlike_sites_e": {"Ta1": 1.66, "Ta2": 1.22, "Ta3": 1.66}, "mean_basin_volumes_Å3": {"Ta": 14.5, "Te": 30.8, "Se": 27.3}}, "ground_state": {"method": "r²SCAN+rVV10", "program": "our DFT code", "energy_above_hull_meV_per_atom": 25, "magnetic_order": "ferromagnetic", "kind_of_order_is_decided_in_this_method": false}, "notes_on_the_results": {"notes": ["The remaining notes are on the crystal's structure and ground state.", "The magnetic order is undecided, since the lowest states are too close to rank with confidence.", "Spin–orbit coupling takes the ground state's density of states at the Fermi level from 0.46 to 0.60 per eV per atom."]}, "run_times": {"this_property": ["Our DFT code, r²SCAN+rVV10 single point with Bader charges (12 atoms, 392 k-points, spin-polarised): 90 s on 16 vCPUs (AMD EPYC)."]}}